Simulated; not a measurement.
{"formula": "Hf3N2", "space_group": "P-3m1", "property": "band gap", "method": {"name": "HSE06, without phonons or spin–orbit coupling", "program": "dft", "known_error": "In our tests HSE06 closed several narrow gaps, of up to 0.3 eV, and an optical one of 0.75 eV. A zero can also be false where the real crystal has a lower symmetry."}, "notes": ["The calculation keeps the crystal's symmetry, so it could miss a gap that needs orbitals or charges to order, or atoms to pair."], "values": {"band_gap_eV": 0.0}, "structure": {"cell": {"a": 3.17, "c": 7.94}, "sites": [["Hf", "1a", 0, 0, 0], ["Hf", "2d", "1/3", "2/3", 0.3378], ["N", "2d", "1/3", "2/3", 0.8408]], "relaxed_in": "r²SCAN", "starting_structure": "a calculated one from the Alexandria database"}, "ground_state": {"method": "r²SCAN", "program": "dft", "energy_above_hull_meV_per_atom": 98, "band_gap_eV": 0.0, "band_gap_with_spin_orbit_eV": 0.0, "magnetic_order": "none"}, "notes_on_the_results": {"notes": ["The remaining notes are on the crystal's structure and ground state.", "The crystal lies 98 meV per atom above another structure of this formula, one from the Materials Project in space group R-3m."]}, "run_times": {"this_property": ["HSE06 single point with band energies (5 atoms, 243 k-points, bands at 7 k-points): 14 s on 16 vCPUs (AMD EPYC)."]}}